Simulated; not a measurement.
{"formula": "KClO3", "space_group": "P2_1/m", "property": "relaxed structure and ground state", "method": {"name": "revPBE", "program": "dft", "in_general": "The crystal is relaxed with density functional theory in a plane-wave PAW code, using revPBE, a GGA functional, with spin. DFT starts from a learned potential's guess (PET-MAD or PET-OMat) where that lies near the starting structure, and from the starting structure too where the guess goes far. A few collinear magnetic orders are tried wherever a moment survives, and the relaxation keeps the starting symmetry unless such an order lowers it. All this is at 0 K, for perfectly ordered crystals, without zero-point energy, spin–orbit coupling, a Hubbard U or long-range dispersion forces."}, "values": {"volume_Å3_per_atom": 21.1, "density_g_per_cm3": 1.93, "formation_energy_eV_per_atom": -0.612, "band_gap_eV": 5.54, "least_direct_gap_eV": 5.56, "magnetic_order": "none"}, "structure": {"cell": {"a": 4.923, "b": 5.91, "c": 7.817, "beta": 111.91}, "sites": [["K", "2e", 0.1308, 0.25, 0.2951], ["Cl", "2e", 0.4535, 0.25, 0.8092], ["O", "2e", 0.7846, 0.25, 0.8886], ["O", "4f", 0.3561, 0.0435, 0.6855]], "relaxed_in": "revPBE", "starting_structure": "a measured one from the Crystallography Open Database", "before_relaxation": {"space_group": "P2_1/m", "cell": {"a": 4.63, "b": 5.568, "c": 6.968, "beta": 108.37}, "sites": [["K", "2e", 0.1469, 0.25, 0.2914], ["Cl", "2e", 0.4465, 0.25, 0.8255], ["O", "2e", 0.7844, 0.25, 0.8835], ["O", "4f", 0.3399, 0.0361, 0.6943]]}}, "measured": ["Measured at an unlisted temperature: a = 4.630 Å, b = 5.568 Å, c = 6.968 Å and β = 108.37° (Acta Crystallographica B 37, 913, 1981; COD 2106873). The relaxed volume is 23.8% larger. In the measured cell, the relaxed fractional coordinates put every atom within 0.13 Å of its measured place."], "notes_on_the_results": {"notes": ["Relaxed KClO₃: space group P2_1/m, 10 atoms in the primitive cell, 21.10 Å³ per atom, 1.93 g/cm³", "Neighbours: K has 9 O at 2.99 to 3.38 Å. Cl has 3 O (1 at 1.51 and 2 at 1.52 Å). O1 has 1 Cl at 1.51 Å and 3 K (1 at 2.99 and 2 at 3.38 Å). O2 has 1 Cl at 1.52 Å and 3 K (1 at 3.01, 1 at 3.02 and 1 at 3.08 Å). The shortest K–Cl distance is 3.73 Å.", "Formation energy: −0.612 eV per atom, from bcc K (space group Im-3m), Cl₂ molecules and O₂ molecules.", "Magnetism: no moments survive from a start with parallel spins.", "Band gap (revPBE): 5.54 eV, indirect, from the zone-boundary point k = (0.5, 0, −0.5) to a point near k = (0.5, 0.35, −0.5). The least direct gap is 5.56 eV, at a point near k = (0.5, 0.3, −0.5). Here k is in the reciprocal axes of the conventional cell."]}, "run_times": {"this_calculation": ["revPBE single point, 2 runs (10 atoms): 6 s (48 k-points, spin-polarised) and 11 s (200 k-points) on 4 vCPUs (AMD EPYC).", "revPBE relaxation, 2 runs (10 atoms): 5 s (54 k-points, 2 steps) and 12 s (48 k-points, 11 steps) on 4 vCPUs (AMD EPYC).", "revPBE single point with band energies, 2 runs (10 atoms, 54 k-points): 4 s (bands at 23 k-points) and 8 s (bands at 100 k-points) on 4 vCPUs (AMD EPYC).", "Together these used 3.1 vCPU-minutes."]}}